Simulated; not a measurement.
{"formula": "CrNi6Ag", "space_group": "P4/mmm", "property": "magnetocrystalline anisotropy and orbital moments", "method": {"name": "r²SCAN with spin–orbit coupling, in the projected form, by second variation, summed by tetrahedra", "program": "dft", "known_error": "On 20 ferromagnetic metals in our tests, given their measured structures and orders, it had the measured easy direction for 16 and the anisotropy constant within a factor of two for 10, but another order can reverse its sign. r²SCAN has no unique form for spins that can tilt. On 60 random magnets with small cells, in the DFT code but with smearing, older PAW data and coarser k-meshes, the spin–orbit part in its multicollinear form, which we trust less, differed from the projected form's by a median of 21%, and had the other sign for 6. In the projected form, second variation came within 10% of self-consistent runs for 56 of the 58 of those that had both."}, "notes": ["The anisotropy field is 2K/M, the magnetic hardness is √(K/μ₀M²), and the bound on the energy product is for a coercivity as large as that field.", "The anisotropy is for 0 K, and includes the dipolar energy. We haven't tested the orbital moments against measurements.", "The remaining notes are on the crystal's structure and ground state.", "r²SCAN puts the magnetic metals Cr, Fe and Co too low in energy beside many of their compounds, so one that has been made can seem unstable, most of all where that element is among its competing phases.", "r²SCAN can give a metal moments that are too large, or that the real one lacks, and can choose the wrong order."], "caution": "The crystal's structure or ground state is in some doubt; see the notes after the results.", "values": {"anisotropy_constant_MJ_per_m3": 0.11, "anisotropy_energy_meV_per_magnetic_atom": 0.03, "easy_axis": "c", "direction_is_clear_of_the_k_point_error": true, "anisotropy_field_T": 0.88, "magnetic_hardness_parameter": 1.21, "bound_on_the_energy_product_kJ_per_m3": 18, "spin_magnetisation_T": 0.3, "orbital_moments_μB": {"spins along c": {"Cr": 0.006, "Ni1": 0.025, "Ni2": 0.046, "Ni3": 0.029}, "spins along a": {"Cr": 0.008, "Ni1": 0.021, "Ni2": 0.06, "Ni3": 0.028}}}, "structure": {"cell": {"a": 3.587, "c": 7.176}, "sites": [["Cr", "1a", 0, 0, 0], ["Ni", "1c", 0.5, 0.5, 0], ["Ni", "1d", 0.5, 0.5, 0.5], ["Ni", "4i", 0, 0.5, 0.2379], ["Ag", "1b", 0, 0, 0.5]], "relaxed_in": "r²SCAN", "starting_structure": "a guess, made by putting other elements into a known structure and scaling its cell"}, "ground_state": {"method": "r²SCAN", "program": "dft", "energy_above_hull_meV_per_atom": 146, "magnetic_order": "ferrimagnetic"}, "notes_on_the_results": {"notes": ["In the calculated order, spins are opposed in all of the Cr–Cr pairs at 3.59 Å and in none of the Ni2–Ni2 pairs at 3.59 Å. An element's sites are numbered as they come in the structure. The real crystal's pattern can be another.", "Spin–orbit coupling is added to the collinear state by second variation. In r²SCAN the spin moments within atomic spheres are Cr 2.41 and −2.49; Ni1 0.40; Ni2 0.59; Ni3 0.43 μB. The magnetic atoms are taken to be those of Cr and Ni2.", "The easy axis is c. Spins at right angles to it, along a, cost 0.0303 meV per magnetic atom more, so K = 0.105 MJ/m³, to within about 0.031 from the k-points and how they are summed.", "In meV per magnetic atom, the energy along a less that along c is made of +0.041 from spin–orbit coupling in second variation with smearing, −0.018 from removing the smearing and +0.008 from the dipolar fields between the atoms (without a sample's shape). Half the change in each element's spin–orbit energy is Cr −0.006, Ni +0.044, Ag −0.001. That splits what two elements cause together equally between them, and would add up to the first part if second order were exact.", "Orbital moments are means over a site's atoms, projected on orthogonalised (Löwdin) atomic orbitals, in second variation, and positive where parallel to the atom's spin.", "The dipolar part is summed over the spin density of the run without spin–orbit coupling. It leaves out each atom's field on itself, taking an atom to be all the points that lie nearest to it. With touching spheres as the atoms, it would be +0.0072 meV per magnetic atom, in place of +0.0075.", "In its projected form, r²SCAN sees the spin density only along the direction that is being tested, so a tilt of the spins away from that direction has no exchange field.", "The finest k-mesh has 1,944 points. The directions' energies are summed on it by tetrahedra, which have no smearing but converge more slowly with the k-mesh. The density, the spin and orbital moments and the elements' shares have a Gaussian smearing of 0.1 eV. The PAW data and the cutoff, of 528 eV, are the defaults of the DFT code.", "The remaining notes are on the crystal's structure and ground state.", "In its magnetic order, a distortion shifts atoms by up to 0.01 Å, which is averaged out in the structure that is given."]}, "run_times": {"this_property": ["r²SCAN single point (16 atoms, 243 k-points, spin-polarised): 41 s on 4 vCPUs (Intel Xeon).", "NumPy and SciPy, dipolar sum over the spin density: 10 s on 4 vCPUs (Intel Xeon).", "r²SCAN single point with force-theorem magnetic anisotropy, continued from the converged state (16 atoms, 243 k-points, 1,944-point k-mesh for the non-self-consistent bands, spin-polarised): 7.3 min on 4 vCPUs (Intel Xeon).", "Together these used 32 vCPU-minutes."]}}